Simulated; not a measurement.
{"formula": "Sr2Ca2Zn", "space_group": "I4/mmm", "property": "electric field gradients and quadrupole couplings", "method": {"name": "r²SCAN", "program": "dft", "known_error": "These runs use the DFT code's usual PAW data, as the ground state did."}, "notes": ["The gradients are for atoms at rest. Vzz is the tensor's principal value of largest size. A coupling is the size of eQVzz/h, for the isotope's tabulated quadrupole moment Q (Stone, IAEA, INDC(NDS)-0833, 2021).", "The gradients are those of the magnetic state, whose order, uneven filling of the orbitals or slight distortion can give a site a gradient or an asymmetry that the structure's symmetry forbids. Where it makes a site's atoms differ, the largest is given. An NQR line leaves out the hyperfine field of that order, which would split it."], "caution": "Some of these results are doubtful; see the notes after them.", "structure": {"cell": {"a": 3.882, "c": 26.447}, "sites": [["Sr", "4e", 0, 0, 0.1858], ["Ca", "4e", 0, 0, 0.4349], ["Zn", "2a", 0, 0, 0]], "relaxed_in": "r²SCAN", "starting_structure": "a calculated one from the Open Quantum Materials Database"}, "values": {"sites": {"Sr": {"Vzz_1e21_V_per_m2": -3.46, "asymmetry": 0.28, "isotope": "87Sr", "quadrupole_coupling_size_MHz": 25.5, "highest_NQR_line_MHz": 4.23}, "Ca": {"Vzz_1e21_V_per_m2": 0.71, "asymmetry": 0.13, "isotope": "43Ca", "quadrupole_coupling_size_MHz": 0.696, "highest_NQR_line_MHz": 0.149}, "Zn": {"Vzz_1e21_V_per_m2": 0.91, "asymmetry": 0.22, "Vzz_axis": "at 43° to its shortest bond (to Ca)", "isotope": "67Zn", "quadrupole_coupling_size_MHz": 2.67, "highest_NQR_line_MHz": 0.795}}}, "ground_state": {"method": "r²SCAN", "program": "dft", "energy_above_hull_meV_per_atom": null, "magnetic_order": "antiferromagnetic"}, "notes_on_the_results": {"notes": ["At Zn, a coarser mesh of k-points changes the gradient by 11%.", "At Sr and Ca, a coarser mesh of k-points may change the gradient by up to a quarter, or by 0.04 × 10²¹ V/m² where it is small.", "The remaining notes are on the crystal's structure and ground state.", "Only some starts reach its moments, and DFT often gives such a metal moments that the real one lacks, so this one's may not be real.", "In its magnetic order, a distortion strains the crystal by up to 0.6% and shifts atoms by up to 0.02 Å, which is averaged out in the structure that is given.", "We don't give the energy above the hull, which is in doubt."]}, "run_times": {"this_property": ["r²SCAN single point with electric field gradients (10 atoms, 1,152 k-points, spin-polarised): 5.2 min on 16 vCPUs (Intel Xeon).", "r²SCAN single point with electric field gradients on a coarser k-mesh as a check (10 atoms, 560 k-points, spin-polarised): 2.9 min on 16 vCPUs (Intel Xeon).", "Together these used 2.2 vCPU-hours."]}}